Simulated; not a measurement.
{"formula": "Ba2AgBi", "space_group": "Fm-3m", "property": "Bader charges", "method": {"name": "r²SCAN+rVV10, with Bader's analysis of the density", "program": "our DFT code", "known_error": "In our tests on over 100 crystals, our DFT code's and VASP's mean charges of an element differed by 0.01 e in the median, and by about 0.3 e at most, in perchlorates, where our DFT code's match a calculation with all the electrons."}, "notes": ["A Bader charge is not an oxidation state: in a salt it's usually smaller, and in an alloy it also counts how the atoms share the space.", "Our own script averages the atoms' charges, and gives any maximum of the density on a bond between two like atoms of a non-metal or metalloid to those atoms.", "The values leave out spin–orbit coupling."], "caution": "The crystal's structure or ground state is in some doubt; see the notes after the results.", "structure": {"cell": {"a": 8.346}, "sites": [["Ba", "8c", 0.25, 0.25, 0.25], ["Ag", "4a", 0, 0, 0], ["Bi", "4b", 0.5, 0.5, 0.5]], "relaxed_in": "r²SCAN+rVV10", "starting_structure": "a calculated one from the Alexandria database"}, "values": {"mean_charges_e": {"Ba": 1.23, "Ag": -0.87, "Bi": -1.59}, "mean_basin_volumes_Å3": {"Ba": 29.6, "Ag": 36.6, "Bi": 49.4}}, "ground_state": {"method": "r²SCAN+rVV10", "program": "our DFT code", "energy_above_hull_meV_per_atom": 48, "magnetic_order": "none"}, "notes_on_the_results": {"notes": ["The remaining notes are on the crystal's structure and ground state.", "In r²SCAN+rVV10, a gap as narrow as this crystal's is often half the real one, or less."]}, "run_times": {"this_property": ["Our DFT code, r²SCAN+rVV10 single point with Bader charges (4 atoms, 7×7×7 k-mesh): 7 s on 4 vCPUs (AMD EPYC)."]}}